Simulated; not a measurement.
{"formula": "V5Si3", "space_group": "I4/mcm", "property": "relaxed structure and ground state", "method": {"name": "r²SCAN+rVV10", "program": "dft", "in_general": "The crystal is relaxed with density functional theory in a plane-wave PAW code, using r²SCAN+rVV10, with spin. That is r²SCAN, a meta-GGA functional, with the nonlocal rVV10 term for dispersion forces. DFT starts from a learned potential's guess (PET-MAD or PET-OMat) where that lies near the starting structure, and from the starting structure too where the guess goes far. A few collinear magnetic orders are tried wherever a moment survives, and the relaxation keeps the starting symmetry unless such an order lowers it. All this is at 0 K, for perfectly ordered crystals, without zero-point energy, spin–orbit coupling or a Hubbard U."}, "structure": {"cell": {"a": 9.335, "c": 4.687}, "sites": [["V", "4b", 0, 0.5, 0.25], ["V", "16k", 0.0745, 0.2246, 0], ["Si", "4a", 0, 0, 0.25], ["Si", "8h", 0.166, 0.666, 0]], "relaxed_in": "r²SCAN+rVV10", "starting_structure": "a measured one from the Crystallography Open Database", "before_relaxation": {"space_group": "I4/mcm", "cell": {"a": 9.429, "c": 4.756}, "sites": [["V", "4b", 0, 0.5, 0.25], ["V", "16k", 0.074, 0.223, 0], ["Si", "4a", 0, 0, 0.25], ["Si", "8h", 0.17, 0.67, 0]]}}, "values": {"volume_Å3_per_atom": 12.76, "density_g_per_cm3": 5.51, "formation_energy_eV_per_atom": -0.637, "cohesive_energy_eV_per_atom": 5.53, "band_gap_eV": 0.0, "magnetic_order": "none"}, "measured": ["Measured at an unlisted temperature: a = 9.429 Å and c = 4.756 Å (Acta Chemica Scandinavica 9, 1107, 1955; COD 1539602). The relaxed volume is 3.4% smaller. In the measured cell, the relaxed fractional coordinates put every atom within 0.06 Å of its measured place."], "notes_on_the_results": {"notes": ["Relaxed V₅Si₃: space group I4/mcm, 16 atoms in the primitive cell, 12.76 Å³ per atom, 5.51 g/cm³", "Neighbours: V1 has 10 V (2 at 2.34 and 8 at 2.91 Å) and 4 Si at 2.48 Å. V2 has 6 Si at 2.47 to 2.70 Å and 9 V at 2.65 to 3.12 Å. Si1 has 2 Si at 2.34 Å and 8 V at 2.50 Å. Si2 has 10 V (2 at 2.47, 4 at 2.48 and 4 at 2.70 Å).", "Formation energy: −0.637 eV per atom, from bcc V (space group Im-3m) and Si (space group Fd-3m).", "Cohesive energy: 5.53 eV per atom, from free atoms. The elements' own are V 4.93, Si 4.82. The calculated values leave out spin–orbit coupling, which lowers the cohesive energy of this crystal by 0.04 eV per atom, to 5.49. That estimate has only the changes in the elements' own cohesive energies.", "Magnetism: no moments. No lower state came from starting with parallel or opposed spins.", "Band gap (r²SCAN+rVV10): none, so it is a metal. The density of states at the Fermi level, averaged over about 0.1 eV, is 0.57 per eV per atom."]}, "run_times": {"this_calculation": ["r²SCAN+rVV10 single point, 2 runs (16 atoms): 6 s (160 k-points, light settings) and 7 s (45 k-points, spin-polarised) on 4 vCPUs (AMD EPYC).", "r²SCAN+rVV10 single point, 14 runs: from 5 s (16 atoms, 160 k-points, spin-polarised, light settings) to 16 s (32 atoms, 80 k-points, spin-polarised, light settings) on 16 vCPUs, summing to 1.9 min.", "r²SCAN+rVV10 relaxation (16 atoms, 180 k-points, 6 steps): 13 s on 16 vCPUs (Intel Xeon).", "r²SCAN+rVV10 single point with band energies (16 atoms, 320 k-points, bands at 129 k-points): 9 s on 16 vCPUs (AMD EPYC).", "Together these used 38 vCPU-minutes."]}}